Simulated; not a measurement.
{"material": "amorphous La₂O₃", "defect": "Mg in place of La", "method": "These results are calculated by density functional theory, in the hybrid HSE06 unless a key names another functional. The film is modelled by 6 periodic cells, with no surface, which were chosen from 9 for a low energy and a wide gap. First the learned potential PET-MAD-S 1.6 quenched them from the melt at about 400 K/ps, with springs to keep hot anions from pairing. r²SCAN then aged each by keeping whichever of over 100 local disturbances lowered it, and r²SCAN+rVV10 relaxed it to zero stress. Plain r²SCAN then relaxed its atoms once more. Each site is a random La atom of a cell. The film only relaxes about the defect, and isn't melted or annealed with it, so an impurity that was there during growth may be bonded otherwise. Our plane-wave PAW DFT code relaxed each charge at fixed volume and spin, first in r²SCAN (500 eV) from distorted starts and from the neighbouring charges' structures, and then in HSE06 (450 eV) from the best of those, at Γ. Spin–orbit coupling and zero-point motion are left out. Charged cells have Kumagai and Oba's correction, and vertical levels that of Gake et al., both in our own code, with the film's dielectric constants from perturbation theory in r²SCAN, at Γ in one to three of its cells.", "known_error": "In our tests, mostly on vacancies, H and main-group guests in oxides and nitrides, a site's thermodynamic level in HSE06 moved by 0.05 eV in VASP at the same structures (root mean square), by 0.2 in a cell four times as large, and by 0.2 with 60% more starts, which moved a mean of six sites by 0.1. Most hardly moved, and a few by 1 eV or more. Those starts moved HSE06's vertical levels by 0.4 eV, and formation energies in both HSE06 and r²SCAN by 0.2, apart from two sites in Si₃N₄. Where we compared them, HSE06's gaps of such cells lay from about 1.5 eV under measured ones (SiO₂ and AlN) to about 1 over (Nb₂O₅), so whether a level near an edge is in a real film's gap isn't settled.", "check_against_measurements": "In HSE06, eleven vertical levels in amorphous oxides were 0.9 eV from measured absorption, photoemission and detrapping energies (root mean square), which misses our bar of 0.6, though an absorption also has the attraction that these leave out. The error in a change was 1.2 eV, against 2.1 for predicting none. HSE06's thermodynamic levels in two silicate glasses failed against redox potentials in melts: under 80% of pairs were in order, and changes were worse than predicting none. A melt compensates each charge and these cells don't, and the errors follow the defect's charge, by about 1 eV for each unit.", "definitions": "A level is the Fermi level at which two relaxed charges are equal in energy, whatever barrier lies between them. A vertical level keeps the atoms of its first charge, and has no attraction between electron and hole. Each method's edges are its own highest filled and lowest empty levels of the same cell with nothing added. They can be tail states, and they and the film's own traps can lie on the miscoordinated atoms that a fast quench leaves. U is the level at which a charge gains an electron less that at which it loses one. It is given only at sites where every carrier is on or beside the defect, and the spin on the Mg changes in both steps with no bond between anions made or broken, so its mean needn't be the difference of the mean levels. A carrier counts as spread if under about half of it lies in a sphere of 15 atoms' volume. So small a cell can't hold a shallow, hydrogen-like state. A state with no unpaired electron is spin-restricted. Each method has its own state of each charge, which is the lowest that it found, except that one with a spread carrier has to be 0.7 eV lower to count, and one with a carrier trapped elsewhere 0.5 eV. Charges that weren't tried can be lower, as the film itself can trap further carriers. A bond is any contact within 0.45 Å of the covalent radii's sum that no third atom bridges at over 80°. Formation energies have the Fermi level at the method's own valence edge, and exchange atoms with hcp Mg and double hcp La. They leave out what the glass itself gained, where undoing the defect shows a gain. If the Mg held all the change, its formal valence would be the charge plus 3.", "charges_tried": ["0", "−1"], "sites": 6, "levels": [{"charges": "0/−1", "above_valence_edge_in_hse06_ev": {"mean": 0.76, "standard_deviation": 0.19, "sites": 6}, "below_conduction_edge_in_hse06_ev": {"mean": 4.0, "standard_deviation": 0.29, "sites": 6}, "above_valence_edge_by_site_in_hse06_ev": [0.66, 0.44, 0.87, 0.7, 0.91, 0.96], "above_valence_edge_in_r2scan_ev": {"mean": 0.21, "standard_deviation": 0.19, "sites": 6}, "notes_on_hse06": ["At all 6 sites the spin changes on the atoms beside the Mg, and hardly on the Mg itself."]}], "vertical_levels": [{"from_charge": "0", "to_charge": "−1", "above_valence_edge_in_hse06_ev": {"mean": 2.42, "standard_deviation": 0.38, "sites": 6}, "below_conduction_edge_in_hse06_ev": {"mean": 2.34, "standard_deviation": 0.44, "sites": 6}, "above_valence_edge_by_site_in_hse06_ev": [2.51, 2.17, 2.39, 1.84, 2.81, 2.8]}], "states_in_hse06": [{"charge": "0", "sites_by_where_its_carriers_lie": {"on or beside the defect": 6}, "sites_where_it_is_the_lowest_of_the_charges_tried_somewhere_in_the_gap": 6, "sites_by_unpaired_electrons": {"1": 6}, "sites_by_element_with_most_spin": {"O": 6}, "spin_on_the_added_Mg_where_the_state_has_unpaired_electrons": {"mean": 0.0, "standard_deviation": 0.0, "sites": 6}, "bonds_of_the_added_Mg": {"O": {"mean_number": 4.3, "mean_length_angstrom": 2.05}}, "formation_energy_in_r2scan_ev": {"mean": 4.56, "standard_deviation": 0.56, "sites": 6}}, {"charge": "−1", "sites_where_it_is_the_lowest_of_the_charges_tried_somewhere_in_the_gap": 6, "sites_by_unpaired_electrons": {"0": 6}, "bonds_of_the_added_Mg": {"O": {"mean_number": 4.3, "mean_length_angstrom": 2.07}}, "formation_energy_in_r2scan_ev": {"mean": 4.77, "standard_deviation": 0.53, "sites": 6}}], "film": {"cells": 6, "atoms_in_a_cell": {"La": 42, "O": 63}, "atoms_of_all_its_cells_by_number_of_bonds_in_r2scan": {"La": {"5": 21, "6": 139, "7": 86, "8": 6}, "O": {"3": 15, "4": 277, "5": 82, "6": 4}}, "density_in_r2scan_rvv10_g_per_cm3": 6.2, "static_dielectric_constant_in_r2scan": 27.33, "electronic_dielectric_constant_in_r2scan": 4.31, "gap_in_hse06_ev": 4.76, "gap_in_r2scan_ev": 3.74, "cells_found_to_trap_one_hole_stably_with_nothing_added_in_hse06": "6 of 6", "level_of_that_hole_above_valence_edge_in_hse06_ev": {"mean": 0.87, "standard_deviation": 0.08, "sites": 6}, "cells_found_to_trap_one_electron_stably_with_nothing_added_in_hse06": "6 of 6", "level_of_that_electron_above_valence_edge_in_hse06_ev": {"mean": 4.09, "standard_deviation": 0.18, "sites": 6}}, "run_times": ["a batch of r²SCAN relaxations in our DFT code, 62 runs (105 atoms): 15 to 1,552 s each on 16 vCPUs (AMD EPYC).", "a batch of HSE06 relaxations in our DFT code, 28 runs (105 atoms): 57 to 1,854 s each on 16 vCPUs (AMD EPYC).", "a batch of HSE06 single points in our DFT code, 6 runs (105 atoms): 43 to 71 s each on 16 vCPUs (AMD EPYC)."]}